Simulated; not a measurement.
{"formula": "Eu2Sc2Sn2O", "space_group": "I4/mmm", "property": "band gap", "method": {"name": "HSE06, without phonons or spin–orbit coupling", "program": "dft", "known_error": "In our tests HSE06 left no gap in two magnets that are measured to have one of about 1 eV or more."}, "notes": ["The calculation keeps the crystal's symmetry, so it could miss a gap that needs orbitals or charges to order, or atoms to pair.", "The remaining notes are on the crystal's structure and ground state.", "r²SCAN can make the volume of a compound of divalent Eu 5% too small. It also binds trivalent Eu too weakly, by about 0.6 eV for each Eu atom beyond its usual error, in our test against measurement.", "r²SCAN can choose the wrong magnetic order in a metal."], "caution": "The crystal's structure or ground state is in some doubt; see the notes after the results.", "structure": {"cell": {"a": 4.512, "c": 16.614}, "sites": [["Eu", "4e", 0, 0, 0.1667], ["Sc", "4c", 0, 0.5, 0], ["Sn", "4e", 0, 0, 0.3747], ["O", "2a", 0, 0, 0]], "relaxed_in": "r²SCAN", "starting_structure": "a guess, made by putting other elements into another crystal's structure, and relaxing or resizing it with learned potentials"}, "values": {"band_gap_eV": 0.0}, "ground_state": {"method": "r²SCAN", "program": "dft", "energy_above_hull_meV_per_atom": 0, "band_gap_eV": 0.0, "band_gap_with_spin_orbit_eV": 0.0, "magnetic_order": "ferromagnetic", "kind_of_order_is_decided_in_this_method": false}, "notes_on_the_results": {"notes": ["The valence and conduction bands overlap, by at least 0.20 eV.", "Neither spin has a gap at the Fermi level in HSE06.", "The remaining notes are on the crystal's structure and ground state.", "The magnetic order is undecided, since the lowest states are too close to rank with confidence.", "r²SCAN puts europium's filled 4f states too high, which often closes a gap, and then makes its magnetic order unreliable. In that functional the crystal's electrons nearly fill whole bands, so the real one may well be a semiconductor.", "Spin–orbit coupling takes the ground state's density of states at the Fermi level from 0.16 to 0.37 per eV per atom."]}, "run_times": {"this_property": ["HSE06 single point with band energies, 2 runs (7 atoms, 147 k-points, bands at 10 k-points, spin-polarised): 75 s to 2.0 min each on 16 vCPUs (Intel Xeon).", "PBEsol+U single point, 2 runs (7 atoms, 25 k-points, spin-polarised): 6 to 8 s each on 4 vCPUs (Intel Xeon).", "PBEsol+U search for the lowest filling of the orbitals (7 atoms, 25 k-points, spin-polarised, light settings): 16 s on 4 vCPUs (Intel Xeon).", "Together these used 54 vCPU-minutes."]}}